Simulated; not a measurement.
{"material": "amorphous As₂₂Te₄₉S₂₉", "nominal_atomic_percent": {"As": 22.0, "S": 29.0, "Te": 49.0}, "how_its_cells_were_made": "A learned potential (a NEP) cooled 6 melts of about 100 atoms (starting temperature 1200 K) at 0.7 K/ps, under 0.3 GPa, and another, PET-MAD, annealed them. VASP, in r²SCAN+rVV10 without spin, then relaxed each glass's atoms and volume at 0 K. The melts were cooled under a load, which was chosen to bring six trial glasses near their measured densities. So fast a quench leaves more disorder than a real glass has, and the composition may really crystallise or unmix.", "cell": "Number 6 of 6. One cell's values scatter about the glass's.", "atoms_in_the_cell": {"As": 22, "S": 29, "Te": 49}, "structure": {"method": "A learned potential's quench, last relaxed in r²SCAN+rVV10 by our DFT code.", "cubic_cell_side_angstrom": 14.718, "positions_angstrom": {"As": [[5.29, 3.44, 14.38], [12.19, 0.5, 10.28], [4.66, 3.47, 11.01], [1.4, 13.81, 1.12], [6.62, 4.21, 2.88], [12.75, 3.14, 7.71], [3.89, 10.8, 2.64], [0.36, 14.63, 12.44], [1.92, 13.16, 4.54], [6.12, 10.5, 9.03], [1.38, 3.54, 12.18], [1.17, 7.95, 12.72], [9.55, 13.82, 11.34], [9.89, 4.14, 12.46], [10.67, 5.16, 9.53], [7.57, 1.51, 9.54], [13.64, 9.14, 0.49], [1.8, 11.45, 13.4], [6.07, 13.46, 7.39], [11.91, 6.13, 14.48], [1.32, 2.02, 5.02], [1.47, 8.42, 2.8]], "S": [[6.43, 3.19, 12.41], [0.19, 7.3, 14.7], [10.63, 1.05, 11.88], [13.27, 5.35, 7.58], [0.26, 13.88, 3.11], [14.25, 14.33, 14.61], [2.79, 9.4, 13.44], [14.27, 9.7, 12.0], [14.33, 1.97, 11.92], [10.61, 3.1, 8.44], [2.84, 0.37, 5.43], [7.51, 0.49, 7.49], [10.63, 13.83, 9.32], [9.72, 5.95, 13.86], [1.41, 11.51, 0.95], [7.24, 3.86, 0.72], [11.88, 4.6, 11.41], [14.03, 9.14, 2.76], [7.56, 11.74, 7.75], [3.73, 13.02, 3.18], [8.7, 4.86, 10.65], [13.35, 13.55, 11.42], [2.46, 9.93, 4.24], [11.54, 8.18, 0.65], [2.51, 3.5, 6.28], [5.4, 2.13, 9.32], [3.64, 12.75, 13.18], [3.07, 2.05, 12.01], [7.4, 14.43, 10.94]], "Te": [[11.12, 8.41, 7.37], [6.46, 1.74, 3.87], [9.5, 2.48, 4.55], [5.04, 7.5, 3.14], [2.37, 13.33, 8.28], [11.49, 14.25, 5.32], [5.5, 11.94, 14.69], [1.13, 3.78, 1.0], [12.35, 2.63, 5.12], [8.66, 9.3, 13.42], [1.03, 7.99, 6.9], [4.12, 9.8, 7.42], [7.75, 10.32, 1.72], [6.24, 10.74, 4.03], [5.43, 6.07, 9.14], [5.23, 7.29, 11.65], [11.24, 11.61, 4.32], [12.24, 12.1, 1.82], [4.76, 13.39, 9.7], [0.96, 6.51, 4.55], [4.87, 0.84, 0.16], [12.04, 4.88, 2.08], [11.86, 6.16, 5.66], [1.14, 4.7, 9.78], [9.03, 6.87, 4.17], [1.1, 11.63, 10.01], [8.93, 5.1, 6.33], [10.14, 12.91, 0.2], [6.16, 4.32, 6.22], [13.28, 2.72, 0.99], [8.91, 9.1, 5.72], [10.91, 11.0, 13.11], [4.05, 4.88, 2.7], [12.57, 11.37, 7.58], [7.56, 8.18, 9.28], [3.39, 5.99, 13.24], [6.93, 7.69, 1.06], [2.99, 9.53, 9.93], [7.16, 0.29, 1.62], [0.1, 10.45, 6.16], [10.46, 0.48, 2.77], [10.98, 8.1, 11.13], [1.84, 2.42, 8.35], [13.77, 13.85, 7.13], [6.53, 10.68, 12.42], [9.81, 10.14, 9.62], [2.57, 2.06, 2.64], [13.54, 8.29, 10.18], [5.17, 6.94, 6.25]]}}, "density": {"method": "The volume that VASP's r²SCAN+rVV10 gave after the learned potential's quench.", "known_error": "It was about 4% under the measured density in 32 chalcogenide glasses and films.", "g_per_cm3": 4.6}, "thermal_conductivity": {"method": "Calculated by the harmonic theory of Allen and Feldman, in r²SCAN+rVV10 without spin, by our plane-wave PAW DFT code. That relaxed the cell's atoms again at its volume, to 0.003 eV/Å, and found its force constants by perturbation theory, at 300 eV and Γ. They were interpolated to 4×4×4 wavevectors. The long-ranged forces of the Born charges are left out in this cell, where the filled and empty levels at that k-point, which may be a defect's, lie within 0.5 eV, and the levels there are smeared by 0.05 eV. A mode's diffusivity sums its couplings to the others by the heat flux, and we gave that sum's delta function a Gaussian's standard deviation of 0.36 meV, which is four spacings of the lower half of the modes. The modes have Bose–Einstein statistics, and the structure is frozen at every temperature. Anharmonicity, the long free paths of sound waves, any electrons' heat and a film's interfaces are left out.", "known_error": "It usually reads low, and it failed its check on changes. For about 35 chalcogenide glasses and films at room temperature, it gave a median of about 0.75 of the measured value, and 0.6 to 1.15 for eight in ten. Most bulk selenides read about 0.7, as did Ge₂Sb₂Te₅, the best-measured film, while one laboratory's films and two Te-rich glasses mostly read high. It followed the changes among bulk Ge–Ga–Se glasses, but among like tellurides it did worse than assuming none. Other temperatures are unchecked, and many such glasses soften or crystallise below 600 K.", "at_300_k_w_per_m_k": 0.138, "along_x_y_and_z_at_300_k_w_per_m_k": [0.136, 0.134, 0.143], "by_temperature_w_per_m_k": {"100 K": 0.126, "150 K": 0.133, "200 K": 0.135, "250 K": 0.137, "300 K": 0.138, "400 K": 0.138, "500 K": 0.139, "600 K": 0.139}}, "run_times": ["r²SCAN+rVV10 relaxation, perturbation theory and Allen–Feldman sums in our DFT code (100 atoms): 1,001 s on 16 vCPUs (AMD EPYC)."]}